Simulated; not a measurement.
{"formula": "BaSrMgS3", "space_group": "Pnma", "property": "Bader charges", "method": {"name": "r²SCAN+rVV10, with Bader's analysis of the density", "program": "our DFT code", "known_error": "In our tests on over 100 crystals, our DFT code's and VASP's mean charges of an element differed by 0.01 e in the median, and by about 0.3 e at most, in perchlorates, where our DFT code's match a calculation with all the electrons."}, "notes": ["Sites are numbered by element in the order of the structure's list, and are given only where an element's atoms differ by 0.05 e or more.", "A Bader charge is not an oxidation state: in a salt it's usually smaller, and in an alloy it also counts how the atoms share the space.", "Our own script averages the atoms' charges, and gives any maximum of the density on a bond between two like atoms of a non-metal or metalloid to those atoms.", "The remaining notes are on the crystal's structure and ground state.", "The gap in r²SCAN+rVV10 is typically 20 to 30% too narrow, by our tests."], "values": {"mean_charges_e": {"Ba": 1.47, "Sr": 1.54, "Mg": 1.66, "S": -1.56}, "charges_of_unlike_sites_e": {"S1": -1.59, "S2": -1.56, "S3": -1.53}, "mean_basin_volumes_Å3": {"Ba": 26.7, "Sr": 19.3, "Mg": 6.0, "S": 34.5}}, "structure": {"cell": {"a": 8.731, "b": 4.16, "c": 17.116}, "sites": [["Ba", "4c", 0.2297, 0.25, 0.0439], ["Sr", "4c", 0.0802, 0.25, 0.7814], ["Mg", "4c", 0.1229, 0.25, 0.367], ["S", "4c", 0.0122, 0.25, 0.6005], ["S", "4c", 0.179, 0.25, 0.2287], ["S", "4c", 0.3771, 0.25, 0.4205]], "relaxed_in": "r²SCAN+rVV10", "starting_structure": "a calculated one from the Open Quantum Materials Database"}, "ground_state": {"method": "r²SCAN+rVV10", "program": "our DFT code", "energy_above_hull_meV_per_atom": 32, "magnetic_order": "none"}, "run_times": {"this_property": ["Our DFT code, r²SCAN+rVV10 single point with Bader charges (24 atoms, 72 k-points): 19 s on 16 vCPUs (AMD EPYC)."]}}